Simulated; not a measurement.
{"formula": "MnFeF4", "space_group": "P2_1/c", "property": "altermagnetism and spin splitting", "method": {"name": "r²SCAN+U (U = 1.7 eV on Mn and 2.5 eV on Fe)", "program": "dft", "known_error": "Its classing of a given order agreed with a second analysis for all 137 antiferromagnets in our tests, and r²SCAN overstated the largest splitting by 40% in the one metal that we set against photoemission (Yang et al., arXiv:2405.12575)."}, "notes": ["The remaining notes are on the crystal's structure and ground state.", "In our tests on five chlorides and bromides, the gap in r²SCAN with a U was up to 1.5 eV too narrow. We have tested no fluoride, whose gap may be several eV too narrow.", "r²SCAN+U can choose the wrong magnetic order, or give one to a crystal that really has none."], "values": {"is_altermagnet": true, "largest_spin_moment_within_a_sphere_μB": 4.24, "wave_type": "d", "mean_splitting_in_the_top_1_eV_of_filled_states_eV": 0.023, "mean_splitting_in_the_bottom_1_eV_of_empty_states_eV": 0.012, "largest_splitting_in_those_filled_states_eV": 0.092, "is_clearly_below_other_sorts_of_order": true, "best_other_order_less_best_altermagnet_meV_per_magnetic_atom": 5.0}, "structure": {"cell": {"a": 5.828, "b": 4.805, "c": 5.832, "beta": 110.69}, "sites": [["Mn", "2a", 0, 0, 0], ["Fe", "2d", 0.5, 0, 0.5], ["F", "4e", 0.1529, 0.1883, 0.3489], ["F", "4e", 0.3533, 0.7039, 0.6501]], "relaxed_in": "r²SCAN+U (U = 1.7 eV on Mn and 2.5 eV on Fe)", "starting_structure": "a guess, made by putting other elements into another crystal's structure, and relaxing or resizing it with learned potentials"}, "ground_state": {"method": "r²SCAN+U", "program": "dft", "energy_above_hull_meV_per_atom": 2, "magnetic_order": "antiferromagnetic"}, "notes_on_the_results": {"notes": ["In the calculated order, spins are parallel out to 3.32 Å, and opposed in all of the Fe–Mn pairs at 3.78 Å and in all of the Fe–Fe pairs at 3.78 Å. The real crystal's pattern can be another.", "It is an altermagnet, of d-wave type. No translation or inversion takes one spin's atoms to the other's, but a twofold screw rotation does. So the two spins' bands are split, with a sign that changes across two surfaces through Γ. Of the orders that were searched, the best that isn't an altermagnet lies 5 meV per Mn or Fe atom higher. That compares the best order of each sort on the structure and k-points of the search's rougher runs, and so leaves out what each gains by relaxing. An order that alternates from cell to cell is no altermagnet. For each of the 7 distinct ways to double the cell, the one that is most like this order was also run, with no atom moved from this order's own relaxed structure. The lowest of those, which alternates across the (001) planes, lies 5 meV per Mn or Fe atom higher. The energy that is given for the best other order counts the lowest of the doubled cells too.", "The splittings leave out spin–orbit coupling, and are between each band and the same band of the other spin at its k-point. A mean splitting is over a mesh of 1,009 k-points that is skewed to keep off the planes where symmetry allows no splitting. The largest splitting found in the top 1 eV of the filled states is 0.092 eV, between −1.05 and −0.96 eV from the valence top, at a point near k = (0.29, 0.2, 0.31). Bands are paired in order of energy, which understates a splitting where they cross. Here k is in the reciprocal axes of the conventional cell."]}, "run_times": {"this_property": ["r²SCAN+U single point with band energies (12 atoms, 240 k-points, bands at 504 k-points, spin-polarised): 25 s on 16 vCPUs (AMD EPYC).", "r²SCAN+U single point, 8 runs (spin-polarised): from 13 s to 70 s (both of those: 24 atoms, 96 k-points) on 16 vCPUs, summing to 4.9 min.", "Together these used 85 vCPU-minutes."]}}